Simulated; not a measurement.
{"formula": "Y2CuGe3", "space_group": "Fmmm", "property": "Bader charges", "method": {"name": "r²SCAN, with Bader's analysis of the density", "program": "our DFT code", "known_error": "In our tests on over 100 crystals, our DFT code's and VASP's mean charges of an element differed by 0.01 e in the median, and by about 0.3 e at most, in perchlorates, where our DFT code's match a calculation with all the electrons."}, "notes": ["Sites are numbered by element in the order of the structure's list, and are given only where an element's atoms differ by 0.05 e or more.", "A Bader charge is not an oxidation state: in a salt it's usually smaller, and in an alloy it also counts how the atoms share the space.", "Our own script averages the atoms' charges, and gives any maximum of the density on a bond between two like atoms of a non-metal or metalloid to those atoms.", "Electrons between the atoms, as in an electride, count as an atom's unless the density has a maximum there."], "structure": {"cell": {"a": 8.153, "b": 8.216, "c": 14.219}, "sites": [["Y", "8f", 0.25, 0.25, 0.25], ["Y", "8g", 0.2428, 0, 0], ["Cu", "8i", 0, 0, 0.3329], ["Ge", "8i", 0, 0, 0.1708], ["Ge", "16m", 0, 0.2392, 0.4144]], "relaxed_in": "r²SCAN", "starting_structure": "a calculated one from the Alexandria database"}, "values": {"mean_charges_e": {"Y": 1.65, "Cu": -0.55, "Ge": -0.92}, "charges_of_unlike_sites_e": {"Ge1": -0.96, "Ge2": -0.9}, "mean_basin_volumes_Å3": {"Y": 16.3, "Cu": 17.3, "Ge": 23.1}}, "ground_state": {"method": "r²SCAN", "program": "our DFT code", "energy_above_hull_meV_per_atom": 17, "magnetic_order": "none"}, "run_times": {"this_property": ["Our DFT code, r²SCAN single point with Bader charges (12 atoms, 400 k-points): 14 s on 16 vCPUs (AMD EPYC)."]}}